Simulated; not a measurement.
{"formula": "ScAg4", "space_group": "I4/m", "property": "Bader charges", "method": {"name": "r²SCAN, with Bader's analysis of the density", "program": "our DFT code", "known_error": "In our tests on over 100 crystals, our DFT code's and VASP's mean charges of an element differed by 0.01 e in the median, and by about 0.3 e at most, in perchlorates, where our DFT code's match a calculation with all the electrons."}, "notes": ["A Bader charge is not an oxidation state: in a salt it's usually smaller, and in an alloy it also counts how the atoms share the space.", "Our own script averages the atoms' charges, and gives any maximum of the density on a bond between two like atoms of a non-metal or metalloid to those atoms.", "Electrons between the atoms, as in an electride, count as an atom's unless the density has a maximum there."], "values": {"mean_charges_e": {"Sc": 1.59, "Ag": -0.4}, "mean_basin_volumes_Å3": {"Sc": 11.2, "Ag": 19.4}}, "structure": {"cell": {"a": 6.603, "c": 4.071}, "sites": [["Sc", "2a", 0, 0, 0], ["Ag", "8h", 0.1997, 0.4003, 0]], "relaxed_in": "r²SCAN", "starting_structure": "a measured one from the Crystallography Open Database"}, "ground_state": {"method": "r²SCAN", "program": "our DFT code", "energy_above_hull_meV_per_atom": 0, "magnetic_order": "none"}, "run_times": {"this_property": ["Our DFT code, r²SCAN single point with Bader charges (5 atoms, 1,215 k-points): 13 s on 4 vCPUs (AMD EPYC)."]}}